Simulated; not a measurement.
{"formula": "YCu7O12", "space_group": "Im-3", "property": "dielectric response", "method": {"name": "r²SCAN finite displacements for the vibrations and the Born charges, by forces and Berry phases, and PBEsol+U (U = 7 eV on Cu) perturbation theory for the electronic permittivity, at 0 K, in its magnetic order", "program": "dft", "known_error": "In our tests on magnetic insulators, nearly all with a U, PBEsol's electronic permittivity on its own structures was typically 17% above the measured one (17 crystals, whose mean errors ran from 5 to 40%), and in CrN, where it stood in as it does here, both permittivities were about 35% above those of one measured film."}, "notes": ["The indices and the reflectance, at normal incidence, hold well below the gap and above the vibrations, and the polarisability is by Clausius and Mossotti's relation.", "Tensors have x along a and y in the plane of a and b, and a Born tensor is that of the atom at its site's listed position, with a row for each direction of the field. An element's sites are numbered in the structure's order.", "The listed frequencies are harmonic, at Γ and transverse, with each degenerate set given once. Stability away from Γ wasn't calculated.", "The remaining notes are on the crystal's structure and ground state.", "r²SCAN can choose the wrong magnetic order, or give one to a crystal that really has none."], "caution": "Some of these results are doubtful; see the notes after them.", "structure": {"cell": {"a": 7.227}, "sites": [["Y", "2a", 0, 0, 0], ["Cu", "6b", 0, 0.5, 0.5], ["Cu", "8c", 0.25, 0.25, 0.25], ["O", "24g", 0, 0.1691, 0.3075]], "relaxed_in": "r²SCAN", "starting_structure": "a calculated one from the Materials Project"}, "values": {"static_permittivity": 47.7, "electronic_permittivity": 40.1, "ionic_permittivity": 7.62, "refractive_index": 6.33, "principal_refractive_indices": [6.33, 6.33, 6.33], "birefringence": 0.0, "reflectance_below_the_gap": 0.529, "electronic_polarisability_Å3_per_formula_unit": 41.8, "static_permittivity_tensor": [[47.7, 0, 0], [0, 47.7, 0], [0, 0, 47.7]], "electronic_permittivity_tensor": [[40.1, 0, 0], [0, 40.1, 0], [0, 0, 40.1]], "born_charges_e": [{"site": "Y", "mean": 4.01}, {"site": "Cu1", "mean": 1.78, "tensor": [[3.93, 0, 0], [0, -0.13, 0], [0, 0, 1.56]]}, {"site": "Cu2", "mean": 3.49, "tensor": [[3.49, 0.22, -0.29], [-0.29, 3.49, 0.22], [0.22, -0.29, 3.49]]}, {"site": "O", "mean": -1.94, "tensor": [[-2.76, 0, 0], [0, -1.18, 0.38], [0, 0.83, -1.89]]}], "infrared_active_frequencies_cm-1": [131, 163, 188, 254, 298, 316, 351, 408, 559, 607, 632], "permittivity_that_each_adds": [2.77, 0.02, 0.17, 0.12, 0.91, 0.02, 0.02, 0.51, 3.0, 0.07, 0.0], "other_optical_frequencies_cm-1": [201, 211, 220, 341, 428, 451, 473, 555, 558, 565, 568, 602], "highest_polar_longitudinal_frequency_cm-1": 632}, "ground_state": {"method": "r²SCAN", "program": "dft", "energy_above_hull_meV_per_atom": 24, "magnetic_order": "antiferromagnetic"}, "notes_on_the_results": {"notes": ["Perturbation theory here doesn't take r²SCAN with spin, so the electronic permittivity is PBEsol+U's, on the same structure. HSE06 gave no electronic permittivity. The response to a field didn't converge with the k-points of our usual mesh, and no finer one was run. So PBEsol stood in for HSE06, with a U of 7 eV on Cu. In our tests PBEsol+U's value was 8 to 34% above HSE06's in seven magnets, and 81% in one with a narrow gap, so it doesn't compare well with another crystal's in HSE06.", "Of the 7.62 that the ions add to the mean permittivity, 3.00 comes from the vibration at 559 cm⁻¹ (kinetic energy 83% O and 17% Cu), 2.77 from that at 131 cm⁻¹ (76% Y and 20% Cu) and 0.91 from that at 298 cm⁻¹ (56% Cu and 43% O). The polar vibrations' mean frequency, weighted by what each adds and taken over inverse squares, is 199 cm⁻¹.", "The lowest optical vibration's kinetic energy is 76% Y and 20% Cu, and the highest one's 89% O and 11% Cu.", "With so narrow a gap the electronic permittivity can be far off.", "Whether it has a gap depends on its magnetic state, since it is a metal in at least one other that was tried.", "The structure's symmetry forbids piezoelectricity.", "For comparison, the crystal was relaxed again and calculated wholly in PBEsol, with a U of 7 eV on Cu. Its volume there is 1.4% larger. That gives a mean electronic permittivity of 43.51 and a static one of 50.8, with the lowest vibration at 127 cm⁻¹. That relaxation, and any run in PBEsol with phonons or Berry phases, count in this record's times, but not in its values.", "The remaining notes are on the crystal's structure and ground state.", "Without a U, the gap in r²SCAN of a compound with moments on an open d shell can be several times too narrow."]}, "run_times": {"this_property": ["r²SCAN finite-difference Γ-point phonons with their ground state (40 atoms, 5×5×5 k-mesh, spin-polarised): 22 min on 16 vCPUs (AMD EPYC).", "r²SCAN single point with Berry-phase polarisation, 9 runs (40 atoms, 5×5×5 k-mesh, spin-polarised): 2.5 to 22 min each on 16 vCPUs, summing to 81 min.", "HSE06 single point (40 atoms, 3×3×3 k-mesh, spin-polarised): 74 s on 16 vCPUs (AMD EPYC).", "HSE06 DFPT permittivity and Born charges with their ground state (40 atoms, 3×3×3 k-mesh, spin-polarised): 25 min on 32 vCPUs (AMD EPYC).", "PBEsol+U single point, 6 runs (40 atoms, 32 k-points, spin-polarised): 23 to 62 s each on 4 vCPUs (AMD EPYC), summing to 4.7 min.", "PBEsol+U single point, 3 runs (40 atoms, spin-polarised): from 10 s (128 k-points) to 54 s (5×5×5 k-mesh) on 16 vCPUs, summing to 78 s.", "PBEsol+U search for the lowest filling of the orbitals (40 atoms, 2×2×2 k-mesh, spin-polarised, light settings): 52 s on 4 vCPUs (AMD EPYC).", "PBEsol+U single point with band energies, 8 runs (40 atoms, 5×5×5 k-mesh, spin-polarised): from 15 s (bands at 25 k-points) to 59 s (bands at 37 k-points) on 16 vCPUs, summing to 3.7 min.", "PBEsol+U DFPT permittivity and Born charges with their ground state (40 atoms, 5×5×5 k-mesh, 10×10×10 k-mesh for the field's response in a reduced basis, spin-polarised): 8.1 min on 32 vCPUs (AMD EPYC).", "PBEsol+U relaxation (40 atoms, 54 k-points, spin-polarised, 5 steps): 20 s on 16 vCPUs (AMD EPYC).", "PBEsol+U DFPT Γ-point phonons, permittivity and Born charges with their ground state (40 atoms, 5×5×5 k-mesh, 10×10×10 k-mesh for the field's response in a reduced basis, spin-polarised): 43 min on 32 vCPUs (Intel Xeon).", "Together these used 70 vCPU-hours."]}}